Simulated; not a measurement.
{"formula": "KCu2TaSe4", "space_group": "Ama2", "property": "Bader charges", "method": {"name": "r²SCAN+rVV10, with Bader's analysis of the density", "program": "our DFT code", "known_error": "In our tests on over 100 crystals, our DFT code's and VASP's mean charges of an element differed by 0.01 e in the median, and by about 0.3 e at most, in perchlorates, where our DFT code's match a calculation with all the electrons."}, "notes": ["Sites are numbered by element in the order of the structure's list, and are given only where an element's atoms differ by 0.05 e or more.", "A Bader charge is not an oxidation state: in a salt it's usually smaller, and in an alloy it also counts how the atoms share the space.", "Our own script averages the atoms' charges, and gives any maximum of the density on a bond between two like atoms of a non-metal or metalloid to those atoms.", "The values leave out spin–orbit coupling.", "The remaining notes are on the crystal's structure and ground state.", "r²SCAN+rVV10 puts Cu's and Ag's filled d levels too high, so such a compound's gap is typically 0.6 to 1.1 eV too narrow, and can close."], "structure": {"cell": {"a": 7.635, "b": 18.838, "c": 5.633}, "sites": [["K", "4b", 0.25, 0.1825, 0], ["Cu", "4a", 0, 0, 0.2606], ["Cu", "4b", 0.25, 0.3926, 0.243], ["Ta", "4b", 0.25, 0.3902, 0.743], ["Se", "4b", 0.25, 0.2871, 0.492], ["Se", "4b", 0.25, 0.4972, 0.4941], ["Se", "8c", 0.0084, 0.1081, 0.4924]], "relaxed_in": "r²SCAN+rVV10", "starting_structure": "a measured one from the Crystallography Open Database"}, "values": {"mean_charges_e": {"K": 0.86, "Cu": 0.33, "Ta": 1.71, "Se": -0.81}, "charges_of_unlike_sites_e": {"Se1": -0.93, "Se2": -0.72, "Se3": -0.79}, "mean_basin_volumes_Å3": {"K": 23.3, "Cu": 14.5, "Ta": 15.0, "Se": 33.8}}, "ground_state": {"method": "r²SCAN+rVV10", "program": "our DFT code", "energy_above_hull_meV_per_atom": 0, "magnetic_order": "none"}, "run_times": {"this_property": ["Our DFT code, r²SCAN+rVV10 single point with Bader charges (16 atoms, 120 k-points): 33 s on 16 vCPUs (AMD EPYC)."]}}